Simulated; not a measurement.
{"formula": "Ba4As2BrCl", "space_group": "P2/m", "property": "orbital make-up of the electronic states", "method": {"name": "r²SCAN+rVV10, with Löwdin's projections of the states", "program": "our DFT code", "known_error": "In our tests on 61 crystals, our DFT code and VASP agreed within 0.05 eV on a centre and 1 point on a share nine times in ten, but another choice of orbitals often changes a share by 10 to 60% of itself, and typically moves a centre by 0.1 eV, or by 0.3 for an early metal's d and 0.7 for a metal's p."}, "notes": ["Our DFT code projects the states on free atoms' orbitals, made orthogonal by Löwdin's method, and our own script averages over energy, so counts and shares are approximate.", "A shell's centre is the mean energy of the middle 80% of its filled states, over all its element's atoms, and its marks are the means around their 10% and 90% points. Its count includes its share of the bonds, so a formally empty shell has one too.", "Energies are from the valence-band top, and states are counted down to −17 eV. A shell may have gaps between its marks, so its centre is a mean and needn't be a level. Weight in a distant band can pull a mark far out, and the centre too.", "The shares of the highest filled and the lowest empty state are means over any states that are degenerate with them. Those within 0.3 eV can differ, since a flatter band nearby can outweigh that state.", "The rest of the states lies in shells that aren't named, such as most elements' outer s, or in no orbital, as between the atoms. Most metals' empty p shells aren't projected on, so their neighbours' counts and shares take in part of that weight.", "The empty d shell of Ba is projected on for the shares, and not for the counts.", "The d shell of Ba is wide enough to take in part of the neighbours' states, so its weight in the filled states can be too high.", "These states are calculated without spin–orbit coupling, which would split Ba 5p and Br 4p.", "The remaining notes are on the crystal's structure and ground state.", "The gap in r²SCAN+rVV10 is typically 20 to 30% too narrow, by our tests."], "values": {"filled_shells": {"Ba 5p": {"electrons_per_atom": 6.0, "centre_eV": -12.92, "lower_mark_eV": -13.2, "upper_mark_eV": -12.7}, "As 4s": {"electrons_per_atom": 1.8, "centre_eV": -8.31, "lower_mark_eV": -9.7, "upper_mark_eV": -8.2}, "As 4p": {"electrons_per_atom": 5.0, "centre_eV": -0.38, "lower_mark_eV": -1.0, "upper_mark_eV": -0.1}, "Br 4p": {"electrons_per_atom": 5.8, "centre_eV": -4.32, "lower_mark_eV": -4.6, "upper_mark_eV": -4.2}, "Cl 3p": {"electrons_per_atom": 5.8, "centre_eV": -4.56, "lower_mark_eV": -4.7, "upper_mark_eV": -4.4}}, "shares_within_0.3_eV_of_the_valence_band_top_percent": {"As 4p": 69, "Ba 5d": 26, "the rest": 4}, "shares_within_0.3_eV_of_the_conduction_band_bottom_percent": {"Ba 5d": 95, "As 4p": 2, "the rest": 3}, "shares_of_the_highest_filled_state_percent": {"As 4p": 71, "Ba 5d": 25, "Cl 3p": 2, "the rest": 3}, "shares_of_the_lowest_empty_state_percent": {"Ba 5d": 97, "the rest": 3}}, "structure": {"cell": {"a": 8.218, "b": 4.744, "c": 8.076, "beta": 109.82}, "sites": [["Ba", "2m", 0.2608, 0, 0.7751], ["Ba", "2n", 0.2446, 0.5, 0.2266], ["As", "1a", 0, 0, 0], ["As", "1e", 0.5, 0.5, 0], ["Br", "1f", 0, 0.5, 0.5], ["Cl", "1g", 0.5, 0, 0.5]], "relaxed_in": "r²SCAN+rVV10", "starting_structure": "a calculated one from the Alexandria database"}, "ground_state": {"method": "r²SCAN+rVV10", "program": "our DFT code", "energy_above_hull_meV_per_atom": 3, "magnetic_order": "none"}, "notes_on_the_results": {"notes": ["The highest energy at which Ba 5p holds most of the states is −12.73 eV, and the next band begins 4.25 eV above that."]}, "run_times": {"this_property": ["Our DFT code, r²SCAN+rVV10 single point with density of states, 2 runs (8 atoms, 96 k-points, 672-point k-mesh for the density of states): 17 to 35 s each on 16 vCPUs.", "Of these, the runs added for the analysis of the shells (methods run: r²SCAN+rVV10) used 4.5 vCPU-minutes.", "Of these, the runs added for the analysis of the band edges (methods run: r²SCAN+rVV10) used 9.3 vCPU-minutes.", "A calculation may also rest on runs that weren't added for it."]}}